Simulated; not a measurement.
{"formula": "K3Fe2Br8", "space_group": "P-1", "property": "orbital make-up of the electronic states", "method": {"name": "r²SCAN+U+rVV10 (U = 2.5 eV on Fe), with Löwdin's projections of the states", "program": "our DFT code", "known_error": "In our tests on eleven compounds of Cr to Ni, VASP's U, which acts on other orbitals than our DFT code's, gave the d states 1 to 9 points more of the valence edge, in one made the lowest empty state another band's, and moved the d states' centre up by up to 0.4 eV and the anion's p down by up to 0.6 in the five where those were compared, while another choice of orbitals often changes a share by 10 to 60% of itself."}, "notes": ["Our DFT code projects the states on free atoms' orbitals, made orthogonal by Löwdin's method, and our own script averages over energy, so counts and shares are approximate.", "A shell's centre is the mean energy of the middle 80% of its filled states, over all its element's atoms, and its marks are the means around their 10% and 90% points. Its count includes its share of the bonds, so a formally empty shell has one too.", "Energies are from the Fermi level, and states are counted down to −12 eV, or −17 for K 3p and Br 4p. A shell may have gaps between its marks, so its centre is a mean and needn't be a level. Weight in a distant band can pull a mark far out, and the centre too.", "The U lowers the filled states of the shell that it acts on and raises the empty ones, so these figures depend on its size.", "Densities of states are of both spins, and are converged to about 5%, except beside narrow peaks and in dips. Those at the Fermi level are averaged over about 0.1 eV, so beside a steep edge they take in its tail.", "The empty d shell of K isn't projected on, though those of Ca, Sr and Ba are. So the other atoms' figures take in part of that weight, and can read up to about a fifth higher than they would beside one of those three.", "The rest of the states lies in shells that aren't named, such as most elements' outer s, or in no orbital, as between the atoms. Most metals' empty p shells aren't projected on, so their neighbours' counts and shares take in part of that weight.", "These states are calculated without spin–orbit coupling, which would split Br 4p.", "The remaining notes are on the crystal's structure and ground state.", "r²SCAN+U+rVV10 can choose the wrong magnetic order, or give one to a crystal that really has none.", "With a U, an order of the d orbitals can distort a crystal far more than it really does."], "caution": "The crystal's structure or ground state is in some doubt; see the notes after the results.", "values": {"filled_shells": {"K 3p": {"electrons_per_atom": 6.0, "centre_eV": -13.27, "lower_mark_eV": -13.4, "upper_mark_eV": -13.2}, "Fe 3d": {"electrons_per_atom": 6.1, "centre_eV": -5.39, "lower_mark_eV": -6.4, "upper_mark_eV": -1.4}, "Br 4p": {"electrons_per_atom": 5.6, "centre_eV": -2.41, "lower_mark_eV": -3.9, "upper_mark_eV": -1.4}}, "states_at_the_fermi_level_per_eV_per_atom": 0.65, "mean_states_per_eV_per_atom_in_ranges_from_the_fermi_level": {"−1.5 to 0 eV": 0.35, "−0.3 to 0 eV": 0.25, "0 to 0.3 eV": 0.26, "0 to 1.5 eV": 0.052}, "shares_at_the_fermi_level_percent": {"Fe 3d": 75, "Br 4p": 23, "the rest": 1}, "states_at_the_fermi_level_per_eV_per_atom_of_its_element": {"Fe 3d": 3.18, "Br 4p": 0.24}}, "structure": {"cell": {"a": 7.397, "b": 7.417, "c": 9.925, "alpha": 111.57, "beta": 90.21, "gamma": 119.52}, "sites": [["K", "1a", 0, 0, 0], ["K", "2i", 0.2009, 0.4023, 0.6014], ["Fe", "2i", 0.4093, 0.8154, 0.2212], ["Br", "2i", 0.2002, 0.5243, 0.3046], ["Br", "2i", 0.2165, 0.0142, 0.6878], ["Br", "2i", 0.3227, 0.6404, 0.9569], ["Br", "2i", 0.3303, 0.1105, 0.3119]], "relaxed_in": "r²SCAN+U+rVV10 (U = 2.5 eV on Fe)", "starting_structure": "a calculated one from the Alexandria database"}, "ground_state": {"method": "r²SCAN+U+rVV10", "program": "our DFT code", "energy_above_hull_meV_per_atom": 55, "magnetic_order": "antiferromagnetic", "kind_of_order_is_decided_in_this_method": false}, "notes_on_the_results": {"notes": ["Within 1.5 eV of the Fermi level the density of states, per eV and atom and averaged over about 0.1 eV, is highest (2.05) at the lower end of that range. Within 1.5 eV of the Fermi level it is lowest (0.000) at +0.90 eV.", "The remaining notes are on the crystal's structure and ground state.", "The crystal's relaxation began in space group R-3m with 13 atoms in the primitive cell, and didn't keep that symmetry.", "The magnetic order is undecided, since the lowest states are too close to rank with confidence.", "The electrons with a U may settle in several states, and this is the lowest that a search found in this cell.", "The ground state's Fermi level lies less than 0.1 eV above a gap of about 1.0 eV, with 2 electrons between them for every 26 atoms, and less than 0.1 eV below a gap of about 1.7 eV, with 2 holes between them for every 26 atoms.", "The crystal comes out as a metal with its U, which suits insulators: a U favours moments, and an order of charges or orbitals that would open a gap can be missed."]}, "run_times": {"this_property": ["Our DFT code, r²SCAN+U+rVV10 single point with density of states, with its SCF unconverged (26 atoms, 60 k-points, 480-point k-mesh for the density of states, spin-polarised): 9.2 min on 16 vCPUs (AMD EPYC).", "Our DFT code, r²SCAN+U+rVV10 single point with density of states (26 atoms, 60 k-points, 480-point k-mesh for the density of states, spin-polarised): 21 min on 32 vCPUs (Intel Xeon).", "Together these used 14 vCPU-hours."]}}